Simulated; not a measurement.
{"formula": "FeO", "space_group": "C2/m", "property": "a calculation that gave no result", "of": "a magnetic insulator's quasiparticle gap, and each spin's band edges", "method": {"name": "spin-polarised G₀W₀, starting from the crystal as relaxed in r²SCAN+U (U = 2.5 eV on Fe)", "program": "VASP 6.6.1", "settings": {"start": "r²SCAN"}, "in_general": "One step of many-body perturbation theory corrects each spin's band edges, in the ground state's magnetic order. Multiplets and phonons are left out, as is spin–orbit coupling unless named. Against 15 magnets' measured, mostly optical gaps, G₀W₀ from r²SCAN missed by 0.35 eV on average. From HSE06 it was near for Mn²⁺, and otherwise 0.8–1.8 eV too wide. In one more, nearly gapless in r²SCAN, both were far too narrow. VASP calculates every self-energy. Our own scripts extrapolate its results in mesh and basis, carry the basis's effect from state to state by a fit, interpolate between k-points, and add spin–orbit shifts from r²SCAN+U, or else PBEsol+U.", "caveats": ["Real wüstite lacks some of its Fe. This is ideal FeO, starting from the slightly rhombohedral cell that was measured at 10 K."]}, "notes": ["Its times may leave out other runs that it had begun."], "structure": {"cell": {"a": 5.113, "b": 3.202, "c": 3.185, "beta": 127.23}, "sites": [["Fe", "2a", 0, 0, 0], ["O", "2d", 0, 0.5, 0.5]], "relaxed_in": "r²SCAN+U (U = 2.5 eV on Fe)", "starting_structure": "a measured one from the Crystallography Open Database"}, "notes_on_the_results": {"notes": ["In VASP the d electrons didn't stay in the orbitals that they fill in the ground state."]}, "run_times": {"this_calculation": ["VASP, G₀W₀@r²SCAN quasiparticle energies with ground states in r²SCAN+U and r²SCAN, 2 runs (4 atoms, 112 bands, 100 eV screening cutoff, spin-polarised): 2.2 min (15 k-points) and 7.0 min (32 k-points) on 16 vCPUs (AMD EPYC)."]}}